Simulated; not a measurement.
{"formula": "SrCu(SO4)2", "space_group": "P-1", "property": "band gap", "method": {"name": "HSE06, without phonons or spin–orbit coupling", "program": "dft", "known_error": "In our tests on nine magnetic oxides of copper, HSE06's gap was always wider than the measured one, by 1.4 eV on average."}, "notes": ["Whether the gap is direct is judged in the zone of the magnetic cell, which is twice as large as the crystal's primitive cell and folds its bands.", "Excitations within a partly filled d shell can absorb light far below this gap.", "The remaining notes are on the crystal's structure and ground state.", "r²SCAN can choose the wrong magnetic order, or give one to a crystal that really has none."], "structure": {"cell": {"a": 4.692, "b": 4.783, "c": 7.589, "alpha": 87.3, "beta": 72.13, "gamma": 61.6}, "sites": [["Sr", "1a", 0, 0, 0], ["Cu", "1g", 0, 0.5, 0.5], ["S", "2i", 0.4866, 0.2624, 0.7395], ["O", "2i", 0.1736, 0.7501, 0.3263], ["O", "2i", 0.2349, 0.5314, 0.6688], ["O", "2i", 0.361, 0.3292, 0.9462], ["O", "2i", 0.4844, 0.0441, 0.31]], "relaxed_in": "r²SCAN", "starting_structure": "a calculated one from the Alexandria database"}, "values": {"band_gap_eV": 4.1, "gap_type": "indirect, but nearly direct", "least_direct_gap_eV": 4.13, "sizes_of_the_largest_moments_within_atomic_spheres_μB": {"Cu": 0.81}}, "ground_state": {"method": "r²SCAN", "program": "dft", "energy_above_hull_meV_per_atom": 39, "band_gap_eV": 1.29, "magnetic_order": "antiferromagnetic"}, "notes_on_the_results": {"notes": ["The remaining notes are on the crystal's structure and ground state.", "The crystal's relaxation began in space group R-3 with 12 atoms in the primitive cell, and didn't keep that symmetry."]}, "run_times": {"this_property": ["HSE06 single point with band energies (24 atoms, 30 k-points, bands at 6 k-points, spin-polarised): 66 s on 16 vCPUs (AMD EPYC)."]}}